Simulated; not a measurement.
{"formula": "TiOs3Be8", "space_group": "P3m1", "property": "Mössbauer parameters", "of": {"nucleus": "189Os"}, "method": {"name": "r²SCAN", "program": "dft", "known_error": "These runs use's own PAW data, which differ from the ground state's."}, "notes": ["The parameters are for atoms at rest. Velocities are for the γ ray of 36.2 keV. The coupling is eQVzz, for the ground level's tabulated quadrupole moment Q of +860 mb (Stone, IAEA, INDC(NDS)-0833, 2021). A site's number counts its element's sites in the structure's order.", "The isomer shift is against a source of ¹⁸⁹Ir, from the density at the nucleus by a straight line that is fitted to the measured shifts of 5 sites. So few sites, none of them in an alloy, make the known error itself unsure, and three of them are complex ions, which we calculated in salts of our own choice. We haven't compared this nucleus's calculated couplings with measured ones.", "Spin–orbit coupling is left out, which can move the gradients at and beside Os. In our tests it moved some heavy elements' by next to nothing, and Bi's in Bi₂Se₃ by over half."], "structure": {"cell": {"a": 4.346, "c": 7.127}, "sites": [["Ti", "1a", 0, 0, 0], ["Os", "1a", 0, 0, 0.3651], ["Os", "1b", "1/3", "2/3", 0.4978], ["Os", "1b", "1/3", "2/3", 0.8769], ["Be", "1c", "2/3", "1/3", 0.4348], ["Be", "1c", "2/3", "1/3", 0.9306], ["Be", "3d", 0.496, 0.504, 0.1913], ["Be", "3d", 0.8348, 0.1652, 0.679]], "relaxed_in": "r²SCAN", "starting_structure": "a calculated one from the Alexandria database"}, "values": {"sites": {"Os1": {"isomer_shift_mm_per_s": -0.23, "quadrupole_coupling_mm_per_s": -3.75, "Vzz_1e21_V_per_m2": -5.26, "asymmetry": 0, "Vzz_axis": "along c (towards a neighbouring Ti)"}, "Os2": {"isomer_shift_mm_per_s": 0.02, "quadrupole_coupling_mm_per_s": -7.3, "Vzz_1e21_V_per_m2": -10.2, "asymmetry": 0, "Vzz_axis": "along c (towards a neighbouring Os)"}, "Os3": {"isomer_shift_mm_per_s": -0.33, "quadrupole_coupling_mm_per_s": 0.11, "Vzz_1e21_V_per_m2": 0.16, "asymmetry": 0, "Vzz_axis": "along c (towards a neighbouring Os)"}}, "mean_isomer_shift_mm_per_s": -0.18}, "ground_state": {"method": "r²SCAN", "program": "dft", "energy_above_hull_meV_per_atom": 17, "magnetic_order": "none"}, "notes_on_the_results": {"notes": ["By Löwdin's projections in the DFT code, Os1's d orbitals hold 6.81 electrons, and dxy + dx²−y² − (dxz + dyz)/2 − dz² is −0.15, with z along the axis of Vzz; Os2's d orbitals hold 6.82 electrons, and dxy + dx²−y² − (dxz + dyz)/2 − dz² is −0.11, with z along the axis of Vzz; Os3's d orbitals hold 6.85 electrons, and dxy + dx²−y² − (dxz + dyz)/2 − dz² is +0.11, with z along the axis of Vzz. These counts move charge from anions to cations, so they compare only between sites with like neighbours, and to about 0.03 electron. A positive imbalance makes Vzz more positive, but uneven p orbitals, which aren't counted, often outweigh it."]}, "run_times": {"this_property": ["r²SCAN single point with electric field gradients (12 atoms, 1,944 k-points): 87 s on 4 vCPUs (Intel Xeon).", "r²SCAN single point with electric field gradients on a coarser k-mesh as a check (12 atoms, 972 k-points): 24 s on 4 vCPUs (Intel Xeon).", "r²SCAN single point (12 atoms, 972 k-points): 38 s on 4 vCPUs (Intel Xeon).", "Together these used 9.9 vCPU-minutes."]}}